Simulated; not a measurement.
{"formula": "ZnGaON", "space_group": "Pca2_1", "property": "point defect", "of": {"defect": "Ga vacancy"}, "method": {"name": "HSE06 supercell at one k-point, with the atoms held where r²SCAN left them after a search in PBEsol, and corrected for its size", "program": "VASP 6.6.1, with our DFT code for the band gap and the permittivities, and pydefect 0.10.1 for the correction"}, "notes": ["Charges from +3 to −3 were calculated, in a supercell of 64 atoms whose images lie 10.0 Å apart. There, at one mean-value k-point, away from Γ, VASP relaxed 54 defect structures with PBEsol, and then, with r²SCAN, the best at each charge that the defect held. A relaxation stops, often at its first step in the second functional, once it is predicted to gain under 4 meV more in the first or 8 meV in the second, and that gain is counted. One that runs out of steps may have up to 50 meV left. The size correction (after Kumagai and Oba) uses a static permittivity of 9.0 to 10.6 by axis.", "At a charge of −1 or above, the vacancy's holes can bond the anions around it in many ways. So further starting structures brought those anions together, or moved one towards the empty site. The most promising new structures, if any, were also relaxed in r²SCAN, and count where it finds them clearly lower. A still lower one isn't ruled out.", "The remaining notes are on the crystal's structure and ground state.", "The gap of an oxide of Zn, Cd, In or tetravalent Sn in r²SCAN is often half the real one."], "caution": "Some of these results are doubtful; see the notes after them.", "structure": {"cell": {"a": 5.561, "b": 6.41, "c": 5.206}, "sites": [["Zn", "4a", 0.0792, 0.1336, 0], ["Ga", "4a", 0.0876, 0.6168, 0.0008], ["O", "4a", 0.0735, 0.1325, 0.3904], ["N", "4a", 0.0905, 0.6184, 0.3694]], "relaxed_in": "r²SCAN", "starting_structure": "a calculated one from the Open Quantum Materials Database"}, "values": {"host_band_gap_eV": 2.68, "stable_charges": null, "transition_levels": [{"charges": "+3/+1", "above_valence_band_eV": 1.15, "below_conduction_band_eV": 1.53}, {"charges": "+1/0", "above_valence_band_eV": null, "below_conduction_band_eV": null}, {"charges": "0/-1", "above_valence_band_eV": null, "below_conduction_band_eV": null}, {"charges": "-1/-2", "above_valence_band_eV": null, "below_conduction_band_eV": null}]}, "ground_state": {"method": "r²SCAN", "program": "our DFT code", "energy_above_hull_meV_per_atom": 10, "magnetic_order": "none"}, "notes_on_the_results": {"notes": ["VASP then ran HSE06 on seven of the defect's structures and on the perfect cell, with the atoms held. Those are the states that were stable in r²SCAN or might become so, and the hybrid hasn't tested any other charge. The valence-band top is the perfect cell's highest level, moved by r²SCAN's step from its k-point to the true top, and the gap of 2.7 eV is HSE06's by our DFT code.", "A hybrid can put a charge's structures and spins in another order than r²SCAN does, and tends to favour bonds between anions. So any other one that r²SCAN had relaxed was to be repeated too, if by r²SCAN's differences of energy it would come within 0.2 eV of being stable in HSE06, or within 0.8 eV where it has more such bonds than r²SCAN's choice. That added three runs, at a charge of 0 and −1. For the charge of −1, a state with one more such bond and no unpaired electron lies 0.24 eV below the first one that HSE06 ran, and takes its place. r²SCAN had put it 0.16 eV above its own choice.", "The level (+3/+1) lies 1.15 eV above the valence-band top and 1.53 eV below the conduction-band bottom. It takes more than one electron at once (negative U), and there the charge +2 lies 0.30 eV higher.", "At a charge of −2, with one unpaired electron and 73% of the atoms' spin on one N, its 3 nearest N (at first 1.92 Å away) move about 0.15 Å outwards, and its nearest O (at first 1.93 Å away) moves about 0.25 Å outwards. At a charge of −1, one Zn atom nearby moves 3.0 Å, into the empty site, and then has 3 N at 1.91 to 2.16 Å and 1 O at 1.92 Å, and two N have formed a bond of 1.66 Å. At a charge of 0, with one unpaired electron and 80% of the atoms' spin on two N, one Zn atom nearby moves 3.0 Å, into the empty site, and then has 1 O at 1.88 Å and 3 N at 1.88 to 2.17 Å, and two N have formed a bond of 1.39 Å. At a charge of +1, one N atom nearby moves 2.2 Å, into the empty site, and then has 2 N at 1.32 Å. At a charge of +3, one N atom nearby moves 2.0 Å, into the empty site, and then has 2 N at 1.30 to 1.34 Å.", "At a charge of −1 and 0 it has in effect become Zn on Ga's site beside a vacancy of Zn. No barrier to that change was calculated, so a plain vacancy may persist, with other levels. Only the nearest neighbours are listed, so longer bonds may be left out.", "The closed shell at a charge of −3 didn't come out stable, but may be, since in r²SCAN the size correction and the valence-band top's move to HSE06's come to over two thirds of its level's height.", "The charge 0 is stable by only 0.11 eV, which is within this method's error, so it may not be stable at all. HSE06 often makes so wide a gap too narrow, by a few tenths of an eV or, in the widest, by over 2 eV, so levels may lie further from one edge or both than is given, and one just inside the true gap may be missed.", "Separate calculations, on this crystal or similar ones, suggest that, at a charge of −2 or −3, the vacancy may have a lower structure than this search found, in which an atom of another element has left its own site for the empty one. So the values that this is estimated to change most aren't given, and others may be off by some tenths of an eV. The other values and notes are for the structures that were found, which may persist behind a barrier that wasn't calculated.", "The remaining notes are on the crystal's structure and ground state.", "The crystal lies 10 meV per atom above another structure of this formula, one from our own calculations in space group P3m1."], "on_the_method": {"known_error": "This sort of defect wasn't checked systematically, but donors' levels deeper than 0.1 eV were 0.3 eV from measured ones on average, and anion vacancies' 0.5 eV."}}, "run_times": {"this_property": ["Our DFT code, r²SCAN single point (16 atoms, 48 k-points): 11 s on 4 vCPUs (AMD EPYC).", "Our DFT code, HSE06 single point (16 atoms, 54 k-points): 50 s on 16 vCPUs (AMD EPYC).", "Our DFT code, r²SCAN single point with band energies (16 atoms, 108 k-points, bands at 4 k-points): 19 s on 4 vCPUs (AMD EPYC).", "Our DFT code, r²SCAN DFPT Γ-point phonons, permittivity and Born charges with their ground state (16 atoms, 96 k-points, further k-points of its own for the field's response): 70 s on 16 vCPUs (AMD EPYC).", "pydefect, finite-size charge corrections, 65 runs: 2 to 3 s each on 4 vCPUs, summing to 2.6 min.", "Its runs, timed or not, include those on the perfect crystal, and the semilocal search for the defect's structures."]}}